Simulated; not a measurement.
{"formula": "LiSm2OsO6", "space_group": "P2_1/c", "property": "magnetic ordering temperature, exchange couplings and magnons", "method": {"name": "r²SCAN fit to collinear orders' energies, with a classical Monte Carlo", "program": "Our DFT code and UppASD 6.0.2", "known_error": "On insulators in our tests, it came within a quarter of the measured ordering temperature for 8 of 17, and was mostly too high."}, "notes": ["These values belong to the calculated collinear order, which may well not be the real one, and another order would have others.", "The couplings are from the energies of collinear orders, with the relaxed crystal held. 18 runs were made, in cells of up to 40 atoms. The k-meshes have 18 to 36 points.", "The model leaves out anisotropy, which can hold a collinear order against a small gain.", "The Curie–Weiss temperature is much rougher than an ordering temperature, and can have the wrong sign where couplings compete.", "A coupling's neighbours are the number of such pairs that an atom of its first site has, on average.", "With the same couplings, quantum spins S would have mean-field and Curie–Weiss temperatures (S + 1)/S times as large as these classical ones.", "The values leave out spin–orbit coupling.", "The remaining notes are on the crystal's structure and ground state.", "Sm is calculated as trivalent, with its 4f electrons held in the core, so their moment and levels are left out. Its PAW file is pslibrary's, regenerated with an added f projector that was set by agreement with VASP.", "Sm's empty 4f level may really lie below the conduction band, and narrow the gap.", "A non-collinear magnetic order, of which none was calculated, may be lower.", "With spin–orbit coupling a gap in r²SCAN is usually too narrow, so it needn't be nearer the real one than the gap without.", "The ground state's values with spin–orbit coupling are our DFT code's without it, plus the changes that VASP finds in r²SCAN, since our DFT code can't add it with our PAW files that hold 4f electrons in the core.", "The magnetic orders were compared without spin–orbit coupling, which is strong on Os, and can change which is lowest.", "r²SCAN can choose the wrong magnetic order, or give one to a crystal that really has none."], "caution": "Some of these results are doubtful; see the notes after them.", "structure": {"cell": {"a": 5.367, "b": 5.762, "c": 9.295, "beta": 124.53}, "sites": [["Li", "2a", 0, 0, 0], ["Sm", "4e", 0.2301, 0.0739, 0.7487], ["Os", "2d", 0.5, 0, 0.5], ["O", "4e", 0.1505, 0.1835, 0.4499], ["O", "4e", 0.2669, 0.7097, 0.4442], ["O", "4e", 0.3598, 0.0347, 0.2552]], "relaxed_in": "r²SCAN", "starting_structure": "a calculated one from the Materials Project"}, "values": {"neel_temperature_without_4f_moments_K": null, "mean_field_temperature_without_4f_moments_K": null, "curie_weiss_temperature_without_4f_moments_K": -116, "model_keeps_the_order": false, "magnon_bandwidth_meV": null, "mean_spins_with_what_they_induce_μB": {"Os": 3.0}, "chief_couplings": [{"pair": "Os–Os", "distance_Å": 5.37, "neighbours": 2, "spins": "opposed", "J_meV": -0.42}, {"pair": "Os–Os", "distance_Å": 5.47, "neighbours": 4, "spins": "half opposed", "J_meV": -2.07}, {"pair": "Os–Os", "distance_Å": 5.52, "neighbours": 4, "spins": "half opposed", "J_meV": -2.72}, {"pair": "Os–Os", "distance_Å": 5.76, "neighbours": 2, "spins": "opposed", "J_meV": -4.8}, {"pair": "Os–Os", "distance_Å": 7.87, "neighbours": 2, "spins": "parallel", "J_meV": -0.18}]}, "ground_state": {"method": "r²SCAN", "program": "our DFT code", "energy_above_hull_meV_per_atom": 0, "magnetic_order_without_4f_moments": "antiferromagnetic"}, "notes_on_the_results": {"notes": ["They are fitted to E = −Σ J e·e over pairs of unit vectors, so a positive J favours parallel spins. There are 7 couplings, out to 9.3 Å, which take in those of longer bonds. Of the couplings, 2 are too small to tell from none, and taken as none. The fit has no separate term for one bond within that reach. The fit misses the energies by 0.14 meV per spin, where those energies span 20 meV per spin. The 4f spins of Sm are left out, since those electrons are held in the core. So these results are for the other spins alone. In the real crystal the 4f spins couple to those, which can change the order, its temperature and its magnons, most where the other spins' own couplings are weak.", "All of one atom's couplings add up to: Os +10.1 meV. In such a sum each counts as positive where it favours this order. In the model, parallel spins lie 20 meV per spin above this order, with the structure held.", "Cooled in UppASD, the model ends in a spiral or canted state, 1.8 meV per spin below this order. That gain is 26.7% of the cooled state's energy. In that state the Os–Os pairs at 5.47 Å that are parallel in this order have a mean cosine of −0.50, and the Os–Os pairs at 5.52 Å that are parallel in this order have a mean cosine of −0.50.", "In a classical Monte Carlo (UppASD) the cooled state orders at 26 K, against 53 K in mean field. Since that state isn't the collinear order that was calculated, neither of its temperatures is given as a value.", "The remaining notes are on the crystal's structure and ground state.", "The ground state's band edges weren't searched for again with spin–orbit coupling, so its gap with that may be too wide.", "Without a U, the gap in r²SCAN of a compound with moments on an open d shell can be several times too narrow."]}, "run_times": {"this_property": ["Our DFT code, r²SCAN single point, 17 runs (spin-polarised): from 11 s (20 atoms, 36 k-points) to 28 s (40 atoms, 24 k-points) on 16 vCPUs (AMD EPYC), summing to 4.6 min.", "Our DFT code, r²SCAN single point (20 atoms, 36 k-points, spin-polarised): 19 s on 4 vCPUs (AMD EPYC).", "UppASD, classical Heisenberg Monte Carlo temperature scan with the model's ground state (4 spins and 28 couplings per cell, supercells of some thousands of spins): 31 s on 16 vCPUs (Intel Xeon).", "Together these used 83 vCPU-minutes."]}}